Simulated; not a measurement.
{"formula": "Y2O3", "space_group": "C2/m", "property": "point defect", "of": {"defect": "Ca on Y's site", "site": ["Y", "4i", 0.1906, 0, 0.137]}, "method": {"name": "r²SCAN supercell at one k-point, searched from several starting structures in PBEsol, relaxed in VASP, given its energies by single points in our DFT code, corrected for its size, and set against HSE06's band edges", "program": "VASP 6.6.1 for the supercells' structures, with our DFT code for their energies, our DFT code for the band edges and the permittivity, and pydefect 0.10.1 for the correction", "known_error": "Twenty-four acceptors' levels were 0.26 eV from measured ones on average, and mostly too deep, and localised holes were up to 0.8 eV too deep; formation energies were 0.5 eV off for Schottky and Frenkel pairs, nearly all in halides, and a like calculation of neutral oxygen vacancies was 0.8 eV off. All those tests but the oxygen vacancies' had VASP's energies for the supercells, and not our DFT code's. The cells weren't relaxed again in our DFT code, which would usually change the energies only slightly. A capture's relaxation and emission peak are more sensitive to that."}, "notes": ["This Ca has no valence electron left to give once the defect's charge is −1, so at +1 the further holes are on the host's atoms, some of which may have formed a new bond. Only the nearest neighbours are listed, so longer bonds may be left out. HSE06 often makes so wide a gap too narrow, by a few tenths of an eV or, in the widest, by over 2 eV, so levels may lie further from one edge or both than is given, and one just inside the true gap may be missed. The edges' error also passes into the formation energies of charged states, and of those with a shallow or localised carrier.", "The remaining notes are on the crystal's structure and ground state.", "A real form can lie above another if it is made at high pressure or temperature. DFT can also misrank two forms, as r²SCAN puts rutile above anatase, and hcp Co above bcc.", "The gap in r²SCAN is typically 20 to 30% too narrow, by our tests."], "caution": "The crystal's structure or ground state is in some doubt; see the notes after the results.", "structure": {"cell": {"a": 13.947, "b": 3.489, "c": 8.613, "beta": 100.2}, "sites": [["Y", "4i", 0.1353, 0, 0.4875], ["Y", "4i", 0.1906, 0, 0.137], ["Y", "4i", 0.4671, 0, 0.1866], ["O", "2a", 0, 0, 0], ["O", "4i", 0.0291, 0, 0.6569], ["O", "4i", 0.2934, 0, 0.3767], ["O", "4i", 0.3254, 0, 0.0302], ["O", "4i", 0.3724, 0, 0.7177]], "relaxed_in": "r²SCAN", "starting_structure": "a calculated one from the Materials Project"}, "values": {"host_band_gap_eV": 5.61, "stable_charges": null, "transition_levels": [{"charges": "+1/0", "above_valence_band_eV": null, "below_conduction_band_eV": null}, {"charges": "0/-1", "above_valence_band_eV": null, "below_conduction_band_eV": null}], "formation_energy_with_fermi_level_at_valence_band_top_eV": {"+1": null, "0": 1.56, "-1": 2.4}, "formation_energy_with_fermi_level_in_mid_gap_eV": -0.4, "growth_for_these_energies": {"favours_the_defect": "most", "chemical_potentials_from_elements_at_0_K_eV": {"Ca": -5.34, "Y": -7.94}, "in_equilibrium_with": ["O₂ gas at 1000 K and 1 bar", "solid CaO from the Materials Project"]}, "unpaired_electrons": {"+1": null, "0": 1, "-1": 0}, "capture_of_a_carrier": {"charge_before": 0, "captures": "electron", "zero_phonon_line_eV": 4.77, "relaxation_energy_eV": 0.92, "mean_phonon_energy_meV": 55, "huang_rhys_factor": 16.9, "classical_barrier_to_nonradiative_capture_eV": 4.01, "emission_peak_if_radiative_eV": 3.85, "emission_width_at_300_K_eV": 0.6}}, "ground_state": {"method": "r²SCAN", "program": "our DFT code", "energy_above_hull_meV_per_atom": 34, "magnetic_order": "none"}, "notes_on_the_results": {"notes": ["Charges from +3 to −1 were calculated, in a supercell of 75 atoms whose images lie 10.2 Å apart. There, at one mean-value k-point, away from Γ, VASP relaxed 14 defect structures with PBEsol, and then, with r²SCAN, the best at each charge that the defect held. A relaxation stops, often at its first step in the second functional, once it is predicted to gain under 4 meV more in the first or 8 meV in the second, and that gain is counted. One that runs out of steps may have up to 50 meV left. The size correction (after Kumagai and Oba) uses a static permittivity of 17 to 26 by axis. Of three sites it is on the one that is lowest at a charge of −1, by 0.02 and 0.05 eV in PBEsol. Its other charges were started only there, and on another site its levels may differ.", "Aligned by the mean electrostatic potential, HSE06's valence-band top lies 0.74 eV below r²SCAN's, and its conduction-band bottom 0.27 eV above r²SCAN's, whose gap is 4.59 eV with the supercell's settings. Unless it is said below, a deep level stays put while those edges move, so its depth changes by that edge's shift.", "The formation energies and levels are from single points in our DFT code with r²SCAN, at the same k-point, on the structures that VASP relaxed: the perfect cell's and the defect's at charges of +2, +1, 0 and −1, and also as the trapped hole distorts it. The elements' energies are our DFT code's too, as the chemical potentials are. The structures, the spins, the orbitals that decide which states count and the relaxation that follows a capture are VASP's. So are r²SCAN's own gap and band edges above, and the energy by which the perfect crystal traps a carrier, which therefore compares only roughly with the energies here.", "The level (+1/0) isn't settled, since if the localised hole comes out too deep, it comes out too near the valence band. At the level (0/−1) the hole is localised on a single O (one with 1 Ca and 4 Y neighbours). Its energy is taken from the orbital that it empties, in the distorted cell with that orbital filled, since r²SCAN would spread it out, and moves with the valence-band top from r²SCAN to HSE06.", "At a charge of −1, it has 7 O at 2.28 to 2.85 Å, where Y had 7 O at 2.23 to 2.71 Å. At a charge of +1, it has 7 O at 2.25 to 2.62 Å, where Y had 7 O at 2.23 to 2.71 Å, and lies 0.3 Å off the site. At a charge of 0 the defect has the localised hole. 58% of its orbital is on one O, with 9% on one Y and 15% in all on two more O nearby. The first O's 4 bonds to Y, of 2.23 to 2.46 Å, lengthen by between 0.03 and 0.14 Å, and its bond to Ca, of 2.50 Å, lengthens by 0.05 Å.", "At a charge of 0 the defect can capture an electron from the conduction-band bottom, which frees 4.77 eV. The atoms then move, by 2.1 amu^½ Å in mass-weighted distance, and give 0.92 eV to phonons, so the emission peaks at 3.85 eV. Of that relaxation, 0.34 eV is the correction for the cell's size, mostly for the ions' polarisation beyond it. The motion and its forces are only those within the cell. By the forces that set off that motion, the phonons' mean energy is 55 meV, and so the Huang–Rhys factor is 17. That makes the band 0.53 eV wide at half its height in the cold, and 0.60 eV at 300 K. The two states' parabolas cross 4.0 eV up, which is the classical barrier to capture without light. Any error in HSE06's gap passes into these energies. Stiff modes rule the phonons' mean energy, so the Huang–Rhys factor is a lower bound. In our tests in GaN, this method's emission peaks were 0.15 to 0.9 eV too low.", "By this method a hole also traps itself in the perfect crystal, by 0.52 eV, so no more than the rest of its depth binds it to the defect.", "O₂ is taken as no richer than at 1000 K and 1 bar, and all else is at 0 K. With the Fermi level less than 3.20 eV below the conduction-band bottom its energy is below zero, so it would form until it had pushed the Fermi level back.", "With two or more holes, this defect may have a lower structure than the search found, since two O atoms can then bond, and not every pair was tried. So the values that this is likeliest to change aren't given, and the others are for the structures that were found.", "The remaining notes are on the crystal's structure and ground state.", "The crystal lies 34 meV per atom above another structure of this formula, a measured one (COD 1513300) in space group Ia-3."]}, "run_times": {"this_property": ["Our DFT code, r²SCAN single point, 7 runs: from 8 s (15 atoms, 60 k-points) to 77 s (75 atoms, 1 k-point, spin-polarised, charged cell) on 4 vCPUs, summing to 4.2 min.", "Our DFT code, HSE06 single point with band energies (15 atoms, 36 k-points, bands at 3 k-points): 51 s on 16 vCPUs (AMD EPYC).", "Our DFT code, r²SCAN single point with band energies, 2 runs (15 atoms, 108 k-points): 9 s (bands at 4 k-points) and 21 s (bands at 15 k-points) on 4 vCPUs.", "Our DFT code, r²SCAN DFPT Γ-point phonons, permittivity and Born charges with their ground state (15 atoms, 60 k-points, further k-points of its own for the field's response): 31 s on 16 vCPUs (Intel Xeon).", "pydefect, finite-size charge corrections, 24 runs: 2 to 4 s each on 4 vCPUs, summing to 57 s.", "Its runs, timed or not, include those on the perfect crystal, and any on an element, but not those behind its hull of competing phases."]}}